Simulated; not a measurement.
{"formula": "CaSc2O4", "space_group": "Pnma", "property": "a calculation that gave no result", "of": {"calculation": "a search for hops in a learned potential", "settings": {"ion": "O", "by": "interstitial"}}, "method": {"name": "a search for hops in a learned potential, for the crystal as relaxed in r²SCAN", "program": "UPET 0.3.1, and the DFT code"}, "notes": ["The remaining notes are on the crystal's structure and ground state.", "The gap in r²SCAN is typically 20 to 30% too narrow, by our tests."], "caution": "Some of these results are doubtful; see the notes after them.", "structure": {"cell": {"a": 9.44, "b": 3.138, "c": 11.095}, "sites": [["Ca", "4c", 0.2443, 0.25, 0.1527], ["Sc", "4c", 0.0701, 0.25, 0.3876], ["Sc", "4c", 0.0802, 0.25, 0.893], ["O", "4c", 0.08, 0.25, 0.5756], ["O", "4c", 0.2923, 0.25, 0.8281], ["O", "4c", 0.3765, 0.25, 0.524], ["O", "4c", 0.4781, 0.25, 0.284]], "relaxed_in": "r²SCAN", "starting_structure": "a measured one from the Crystallography Open Database"}, "ground_state": {"method": "r²SCAN", "program": "dft", "energy_above_hull_meV_per_atom": 0, "magnetic_order": "none"}, "notes_on_the_results": {"notes": ["No barrier is given for interstitial O, since the search in the learned potential failed to reach the saddle of a hop that may decide the barrier, and a second search, in PET-OMat, gave no sound path either. So DFT had no sound path to calculate. The search ran in the learned potential PET-MAD, in a supercell of 84 atoms that repeats every 9.4 Å, with the crystal's lattice held. The interstitial and its saddles were then relaxed again in a cell of 168 atoms (13.3 Å), whose energies are given. The potential has no notion of charge. The interstitial can rest in several forms. Form A is at (0.21, 0.75, 0.41), with 3 Sc at 2.11 to 2.14 Å and 1 O at 1.45 Å. Form B, which is 0.24 eV higher, is at (0.30, 0.12, 0.47), with 2 Sc at 2.05 to 2.25 Å and 1 O at 1.46 Å. Form C, which is 0.52 eV higher, is a pair of O atoms 1.44 Å apart that share one O2 site. Form D, which is 0.66 eV higher, is at (0.40, 0.25, 0.28), with 2 Sc at 2.03 to 2.14 Å and 1 O at 1.43 Å. Form E, which is 0.74 eV higher, is a pair of O atoms 1.43 Å apart that share one O1 site. Energies are counted from the interstitial's lowest form. The interstitial's lowest hops are one from form A to form C, in which 2 atoms move together, by 1.22 and 0.77 Å, with its saddle at 0.59 eV; one from form A to form C, in which 3 atoms move together, by 2.43, 0.95 and 0.76 Å, at 1.48 eV; one from form D to form E, in which 3 atoms move together, by 2.70, 2.45 and 0.79 Å, at 1.59 eV (2.29 in the smaller cell). Of 80 candidate hops, 4 were followed to a saddle, and 1 of those proved to be several hops in a row. As the potential relaxes them, without DFT, the hops that it followed to a saddle cross the crystal along b at 1.48 eV, which is at best an upper limit. That figure doesn't count as a value. Halfway along, and roughly relaxed by the potential in the smaller cell, one hop whose saddle wasn't reached lies at 1.40 eV. The search broke down there, so that is no result. Its band had its highest image at 20.05 eV when given up, which is no result either. The search was then repeated with PET-OMat as the potential. As the potential relaxes them, without DFT, the hops that it followed to a saddle cross the crystal along b at 1.18 eV, which is at best an upper limit. That figure doesn't count as a value. Halfway along, and roughly relaxed by the potential in the smaller cell, one hop whose saddle wasn't reached lies at 0.68 eV. The search broke down there, so that is no result. Its band had its highest image at 25.58 eV when given up, which is no result either. Every barrier, place, length and energy here, but the perfect crystal's, comes from structures that the learned potential relaxed and DFT didn't. Fixed settings of the search for hops, unless a run says otherwise: BFGS relaxes the defect's forms to 0.015 eV/Å or for 150 steps, whichever comes first. A band starts with 5 to 9 images between its ends, and has springs of 1 eV/Å² and the improved tangent. FIRE moves it to 0.3 eV/Å or for 25 steps, and then, with its top image climbing and looser limits for the others, to 0.04 eV/Å or for 80 steps. A band that passes a resting place is split there. A top image that hasn't settled is then moved on its own, by BFGS. A hop is given up if its ends relax to other places, if over 0.12 eV/Å is left on its top image, or if an atom jumps over 2.2 Å between images. In a larger cell BFGS relaxes each form and saddle to 0.01 eV/Å or for 110 steps, with a saddle kept from moving along its band. Any band still running 120 minutes into the search is stopped, and so is any relaxation at 180 minutes. Within one search, any second potential only recalculates the energies, with no atom moved, and its figures aren't given here.", "In hindsight, the atoms don't move in step in the hop whose moves are 2.70, 2.45 and 0.79 Å, though they're said to move together. At the top of its path, at least one of them has under a third of the fastest one's pace, for the length of its move."]}, "run_times": {"this_calculation": ["The learned potential PET-MAD, relaxations and nudged elastic bands for an interstitial's hops (85 atoms, at least 4 paths, minima and saddles relaxed again with 169 atoms): 2.0 h on 16 vCPUs (AMD EPYC).", "The learned potential PET-OMat, relaxations and nudged elastic bands for an interstitial's hops (85 atoms, at least 21 paths, minima and saddles relaxed again with 169 atoms): 2.0 h on 16 vCPUs (Intel Xeon).", "Together these used 65 vCPU-hours."]}}